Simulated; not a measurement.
{"formula": "Dy2AlGe2", "space_group": "P4/mbm", "property": "electric field gradients and quadrupole couplings", "method": {"name": "r²SCAN", "program": "our DFT code", "known_error": "In our tests on 74 crystals, 83 quadrupole couplings of various elements lay typically 10% from the measured ones, and within 25% four times in five, though small ones can be far off."}, "notes": ["The gradients are for atoms at rest. Vzz is the tensor's principal value of largest size. A coupling is the size of eQVzz/h, for the isotope's tabulated quadrupole moment Q (Stone, IAEA, INDC(NDS)-0833, 2021).", "In our tests on five metals of lanthanides with 4f in the core, each relaxed in both codes, our DFT code's and VASP's gradients at atoms other than the lanthanide and Pt differed by up to a quarter, and small ones and their asymmetries by more.", "Any hyperfine field from the 4f moments of Dy is left out.", "The remaining notes are on the crystal's structure and ground state.", "Dy is calculated as trivalent, with its 4f electrons held in the core, so their moment and levels are left out. Its PAW file is pslibrary's, regenerated with an added f projector that was set by agreement with VASP."], "caution": "Some of these results are doubtful; see the notes after them.", "structure": {"cell": {"a": 6.943, "c": 4.319}, "sites": [["Dy", "4g", 0.1768, 0.6768, 0], ["Al", "2b", 0, 0, 0.5], ["Ge", "4h", 0.371, 0.871, 0.5]], "relaxed_in": "r²SCAN", "starting_structure": "a measured one from the Crystallography Open Database"}, "values": {"sites": {"Dy": {"Vzz_1e21_V_per_m2": null}, "Al": {"Vzz_1e21_V_per_m2": -1.28, "asymmetry": 0.0, "Vzz_axis": "along c", "isotope": "27Al", "quadrupole_coupling_size_MHz": 4.53, "highest_NQR_line_MHz": 1.36}, "Ge": {"Vzz_1e21_V_per_m2": -10.7, "asymmetry": 0.42, "isotope": "73Ge", "quadrupole_coupling_size_MHz": 50.7, "highest_NQR_line_MHz": 8.33}}}, "ground_state": {"method": "r²SCAN", "program": "our DFT code", "energy_above_hull_meV_per_atom": 18, "magnetic_order_without_4f_moments": "none"}, "notes_on_the_results": {"notes": ["In 10²¹ V/m², Vzz comes out as +7.29 (asymmetry 0.75) at Dy. That isn't given as a value, since the 4f electrons are frozen as a round shell, which leaves out their own gradient.", "By Löwdin's projections, Al's p orbital along the axis of Vzz holds 0.85 electrons, and the two across it 0.64 each on average. These counts move charge from anions to cations, so they compare only between sites with like neighbours, and to about 0.03 electron. In our tests such counts followed large changes of a gradient, but not always those of about 10%.", "At Ge, a coarser mesh of k-points may change the gradient by up to a quarter, or by 0.04 × 10²¹ V/m² where it is small."]}, "run_times": {"this_property": ["Our DFT code, r²SCAN single point with electric field gradients (10 atoms, 1,944 k-points): 11 s on 16 vCPUs (AMD EPYC).", "Our DFT code, r²SCAN single point with electric field gradients (10 atoms, 882 k-points): 19 s on 4 vCPUs (AMD EPYC).", "Our DFT code, r²SCAN single point (10 atoms, 400 k-points): 22 s on 4 vCPUs (AMD EPYC).", "Together these used 5.7 vCPU-minutes."]}}